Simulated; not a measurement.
{"formula": "Ti6PtBi", "space_group": "Pm-3", "property": "altermagnetism and spin splitting", "method": {"name": "r²SCAN", "program": "dft", "known_error": "Its classing of a given order agreed with a second analysis for all 137 antiferromagnets in our tests, so it is as sure as the calculated order and structure."}, "notes": ["The values leave out spin–orbit coupling."], "caution": "The crystal's structure or ground state is in some doubt; see the notes after the results.", "structure": {"cell": {"a": 5.15}, "sites": [["Ti", "6f", 0.2372, 0, 0.5], ["Pt", "1a", 0, 0, 0], ["Bi", "1b", 0.5, 0.5, 0.5]], "relaxed_in": "r²SCAN", "starting_structure": "a calculated one from the Open Quantum Materials Database"}, "values": {"is_altermagnet": false, "largest_spin_moment_within_a_sphere_μB": 0.29}, "ground_state": {"method": "r²SCAN", "program": "dft", "energy_above_hull_meV_per_atom": 22, "magnetic_order": "antiferromagnetic", "kind_of_order_is_decided_in_this_method": false}, "notes_on_the_results": {"notes": ["In the calculated order, spins are parallel out to 2.44 Å, and opposed in all of the Ti–Ti pairs at 2.71 Å. The real crystal's pattern can be another.", "It isn't an altermagnet, since a translation takes one spin's atoms to the other's, which makes the two spins' bands the same at every k-point. None of the orders that were searched is one.", "The remaining notes are on the crystal's structure and ground state.", "The magnetic order is undecided, since the lowest states are too close to rank with confidence. Only some starts reach its moments, and DFT often gives such a metal moments that the real one lacks, so this one's may not be real."]}}